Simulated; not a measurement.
{"formula": "Pu5Pt3", "space_group": "P6_3/mcm", "property": "orbital make-up of the electronic states", "method": {"name": "r²SCAN, with Löwdin's projections of the states", "program": "our DFT code", "known_error": "In our tests on 61 crystals, our DFT code and VASP agreed within 0.05 eV on a centre and 1 point on a share nine times in ten, but another choice of orbitals often changes a share by 10 to 60% of itself, and typically moves a centre by 0.1 eV, or by 0.3 for an early metal's d and 0.7 for a metal's p."}, "notes": ["Our DFT code projects the states on free atoms' orbitals, made orthogonal by Löwdin's method, and our own script averages over energy, so counts and shares are approximate.", "A shell's centre is the mean energy of the middle 80% of its filled states, over all its element's atoms, and its marks are the means around their 10% and 90% points. Its count includes its share of the bonds, so a formally empty shell has one too.", "Energies are from the Fermi level, and states are counted down to −12 eV, or −17 for Pu 6d. A shell may have gaps between its marks, so its centre is a mean and needn't be a level. Weight in a distant band can pull a mark far out, and the centre too.", "In reality the 5f states of Pu are much changed by spin–orbit coupling and by correlation, which are left out, so their figures are only a rough guide.", "Densities of states are of both spins, and are converged to about 5%, except beside narrow peaks and in dips. Those at the Fermi level are averaged over about 0.1 eV, so beside a steep edge they take in its tail.", "The rest of the states lies in shells that aren't named, such as most elements' outer s, or in no orbital, as between the atoms. Most metals' empty p shells aren't projected on, so their neighbours' counts and shares take in part of that weight.", "The d shell of Pu is wide enough to take in part of the neighbours' states, so its weight in the filled states and at the Fermi level can be too high.", "These states are calculated without spin–orbit coupling, which would split Pt 5d.", "The remaining notes are on the crystal's structure and ground state.", "One compound that might be among its lowest competing phases, Pu₃₁Pt₂₀ (space group I4/mcm, with 102 atoms in its primitive cell), went uncalculated, so the energy above the hull may be too low.", "A partly filled 5f shell has several states in r²SCAN, and a calculation can end in one that is up to 0.1 eV per atom above the lowest, with another gap and another ranking of the magnetic orders. In our tests, r²SCAN's volumes for metals with moments on plutonium ran from 6% too small to 10% too large.", "The ground state's moments on plutonium are the spins alone, without the orbital moments that spin–orbit coupling brings. The real moments on plutonium, and their order, may be quite different, and in many such metals they vanish.", "DFT can miss strong correlation in the 5f bands of plutonium, so the real states at the Fermi level may be quite different.", "r²SCAN can give a metal moments that are too large, or that the real one lacks, and can choose the wrong order."], "caution": "The crystal's structure or ground state is in some doubt; see the notes after the results.", "values": {"filled_shells": {"Pu 6d": {"electrons_per_atom": 2.2, "centre_eV": -2.62, "lower_mark_eV": -4.8, "upper_mark_eV": -0.5}, "Pu 5f": {"electrons_per_atom": 5.4, "centre_eV": -1.09, "lower_mark_eV": -2.2, "upper_mark_eV": -0.4}, "Pt 5d": {"electrons_per_atom": 8.8, "centre_eV": -3.77, "lower_mark_eV": -4.5, "upper_mark_eV": -2.7}}, "states_at_the_fermi_level_per_eV_per_atom": 0.86, "mean_states_per_eV_per_atom_in_ranges_from_the_fermi_level": {"−1.5 to 0 eV": 2.09, "−0.3 to 0 eV": 0.96, "0 to 0.3 eV": 2.41, "0 to 1.5 eV": 1.5}, "shares_at_the_fermi_level_percent": {"Pu 5f": 62, "Pu 6d": 26, "Pt 5d": 5, "the rest": 7}, "states_at_the_fermi_level_per_eV_per_atom_of_its_element": {"Pu 6d": 0.36, "Pu 5f": 0.85, "Pt 5d": 0.12}}, "structure": {"cell": {"a": 8.629, "c": 6.014}, "sites": [["Pu", "4d", "1/3", "2/3", 0], ["Pu", "6g", 0.2507, 0, 0.25], ["Pt", "6g", 0.6202, 0, 0.25]], "relaxed_in": "r²SCAN", "starting_structure": "a measured one from the Crystallography Open Database"}, "ground_state": {"method": "r²SCAN", "program": "our DFT code", "energy_above_hull_meV_per_atom": 6, "magnetic_order": "antiferromagnetic"}, "notes_on_the_results": {"notes": ["Within 1.5 eV of the Fermi level the density of states, per eV and atom and averaged over about 0.1 eV, is highest (3.30) at +0.25 eV. It stays above half of that from +0.12 to +0.47 eV. Within 1.5 eV of the Fermi level it is lowest (0.81) at −0.10 eV.", "The remaining notes are on the crystal's structure and ground state.", "In its magnetic order, a distortion shifts atoms by up to 0.01 Å, which is averaged out in the structure that is given.", "Spin–orbit coupling takes the ground state's density of states at the Fermi level from 0.86 to 1.45 per eV per atom. So large a change may come from a sharp peak, and is then unreliable."]}, "run_times": {"this_property": ["Our DFT code, r²SCAN single point with density of states (16 atoms, 150 k-points, 891-point k-mesh for the density of states, spin-polarised): 8.9 min on 16 vCPUs (AMD EPYC)."]}}